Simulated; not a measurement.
{"formula": "SrMnPF", "space_group": "P4/nmm", "property": "magnetic ground state among collinear orders", "method": {"name": "r²SCAN", "program": "dft", "known_error": "On insulators without a U in our tests, it told rightly whether a magnet has a net moment or is an antiferromagnet in 124 of 135, missed measured ordered moments by 0.4 μB on average, and gave an order to 9 of 22 that really have none."}, "notes": ["The moments are spins alone, and a site's is that within a sphere whose radius is about 0.4 of its atom's shortest bond."], "caution": "Some of these results are doubtful; see the notes after them.", "structure": {"origin_choice": 2, "cell": {"a": 4.038, "c": 8.965}, "sites": [["Sr", "2c", 0.25, 0.25, 0.3419], ["Mn", "2a", 0.75, 0.25, 0], ["P", "2c", 0.25, 0.25, 0.8454], ["F", "2b", 0.75, 0.25, 0.5]], "relaxed_in": "r²SCAN", "starting_structure": "a calculated one from the Materials Project"}, "values": {"magnetic_order": "antiferromagnetic", "kind_of_order_is_decided_in_this_method": true, "net_moment_μB_per_formula_unit": 0.0, "site_moments_μB": {"Mn": [3.74, -3.74]}, "list_of_orders": [{"order": "the ground state's order (spins opposed in all of the Mn–Mn pairs at 2.90 Å, none at 4.09 Å and none at 8.99 Å)", "energy_meV_per_magnetic_atom": -532}, {"order": "spins opposed in all of the Mn–Mn pairs at 2.90 Å, none at 4.09 Å and all at 8.99 Å", "energy_meV_per_magnetic_atom": -532}, {"order": "spins opposed in half of the Mn–Mn pairs at 2.90 Å, all at 4.09 Å and all at 8.99 Å", "energy_meV_per_magnetic_atom": -419}, {"order": "spins opposed in half of the Mn–Mn pairs at 2.90 Å, all at 4.09 Å and none at 8.99 Å", "energy_meV_per_magnetic_atom": -419}, {"order": "parallel spins", "energy_meV_per_magnetic_atom": 0}]}, "ground_state": {"method": "r²SCAN", "program": "dft", "energy_above_hull_meV_per_atom": 0}, "notes_on_the_results": {"notes": ["By their coarse meshes of k-points, the list's energies can be several meV off.", "Spins are opposed in all of the Mn–Mn pairs at 2.86 Å and in none at 4.04 Å. The spins form alternating (100) layers, 2.0 Å apart.", "This is the lowest state found from nine collinear starts. The list's distances and energies, per Mn, are from rougher runs with fewer k-points, on the structure relaxed from parallel spins. With the two compared states relaxed and with the full k-points, this state lies 559 meV per Mn below parallel spins. The list leaves out further states, from −339 up. In the list, the state at 0 is a metal.", "Without a U, the gap in r²SCAN of a compound with moments on an open d shell can be several times too narrow."]}}